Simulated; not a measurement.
{"formula": "RbPbBiBr6", "space_group": "P-31c", "property": "refractive index and optical absorption", "method": {"name": "r²SCAN with spin–orbit coupling, by independent particles, with the shift that would give HSE06's gap without the coupling, and without excitons, local fields or phonons", "program": "dft", "known_error": "In our tests it missed 15 measured gaps of compounds of Tl, Pb or Bi by 0.4 eV on average, mostly too low, and eight refractive indices were 4% too high."}, "notes": ["Each transition is smeared by 0.1 eV, which limits how well an onset is placed.", "In our tests on five halides of Tl or Pb, HSE06's gap with the coupling was 0.4 to 1.0 eV narrower than the measured one.", "The remaining notes are on the crystal's structure and ground state.", "Without spin–orbit coupling, the gap in r²SCAN+rVV10 of a compound of Pb, Bi or Po can be far wider than the real one, as it is in PbTe and Bi₂Te₃.", "With spin–orbit coupling a gap in r²SCAN+rVV10 is usually too narrow, so it needn't be nearer the real one than the gap without."], "structure": {"cell": {"a": 7.629, "c": 14.049}, "sites": [["Rb", "2b", 0, 0, 0], ["Pb", "2c", "1/3", "2/3", 0.25], ["Bi", "2d", "2/3", "1/3", 0.25], ["Br", "12i", 0.0155, 0.3816, 0.6285]], "relaxed_in": "r²SCAN+rVV10", "starting_structure": "a calculated one from the Alexandria database"}, "values": {"refractive_index_at_long_wavelengths": 2.06, "electronic_permittivity": 4.25, "refractive_index_at_589_nm": 2.21, "refractive_index_at_589_nm_by_polarisation": {"across c": 2.22, "along c": 2.18}, "birefringence_at_long_wavelengths": 0.025, "birefringence_at_589_nm": 0.038, "abbe_number": 8.6, "onset_of_direct_absorption_at_1_per_μm_eV": 3.05, "onset_above_band_gap_eV": 0.1, "onset_of_direct_absorption_at_10_per_μm_eV": 3.25, "direct_absorption_at_589_nm_per_μm": 0, "efficiency_of_an_ideal_solar_cell_0.5_μm_thick_by_direct_absorption_percent": 4.1}, "ground_state": {"method": "r²SCAN+rVV10", "program": "dft", "energy_above_hull_meV_per_atom": 37, "magnetic_order": "none"}, "notes_on_the_results": {"notes": ["Every transition is moved up by 0.41 eV, which without the coupling would make the least direct gap 3.87 eV, as in HSE06. The coupling narrows r²SCAN's least direct gap by 0.90 eV, to 2.56 eV, which the shift makes 2.97 eV. It narrows r²SCAN's band gap by 0.90 eV, and the same change turns the 3.85 eV in HSE06 into 2.95 eV.", "The polarisations' onsets lie close together: their spread, from where one reaches 1 per μm to where all do, is 0.01 eV.", "Up to 10 eV, the mean ε₂, smoothed by 0.1 eV, has peaks of 4.2 at 3.4 eV, 5.4 at 4.3 eV, 5.6 at 5.2 eV and 6.0 at 6.0 eV.", "Sunlight (AM1.5G) offers 2.1 mA/cm² above the band gap of 2.95 eV, of which a film 500 nm thick on a mirror, with no reflection at its front, absorbs 1.7. With only the radiative loss of a perfect absorber with that gap, a film's efficiency would be 4.1%.", "Without the coupling, by the same functional and shift, absorption would reach 1 per μm at 4.03 eV, which is 0.18 eV above its band gap of 3.85 eV; the spread between polarisations would be 0.10 eV; the index at 589 nm would be 2.10; the Abbe number would be 14.8; a film's efficiency would be 0.0%."]}, "run_times": {"this_property": ["r²SCAN single point, 2 runs (18 atoms): 16 s (18 k-points) and 26 s (75 k-points) on 4 vCPUs (Intel Xeon).", "r²SCAN single point with band energies, 2 runs (18 atoms, 18 k-points): 5 s (bands at 15 k-points) and 6 s (bands at 30 k-points) on 16 vCPUs (AMD EPYC).", "HSE06 single point with band energies (18 atoms, 12 k-points, bands at 3 k-points): 40 s on 16 vCPUs (Intel Xeon).", "r²SCAN+SOC single point with band energies (18 atoms, 18 k-points, with a search for the band edges over many further k-points): 26 s on 16 vCPUs (Intel Xeon).", "r²SCAN+SOC single point with independent-particle optics (18 atoms, 32 k-points, 864-point k-mesh for the optics, 396 bands): 19 min on 16 vCPUs (Intel Xeon).", "r²SCAN single point with independent-particle optics (18 atoms, 32 k-points, 864-point k-mesh for the optics, 198 bands): 80 s on 16 vCPUs (Intel Xeon).", "r²SCAN single point with independent-particle optics (18 atoms, 32 k-points, 198 bands, k·p interpolation between the k-points): 2.2 min on 4 vCPUs (Intel Xeon).", "Together these used 5.9 vCPU-hours."]}}